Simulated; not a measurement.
{"formula": "KTl5Br6", "space_group": "C2/m", "property": "band gap under pressure", "method": {"name": "r²SCAN+rVV10, from cells of slightly less and more volume with the shape and atoms relaxed, at 0 K", "program": "dft", "known_error": "In our tests of r²SCAN on nine mostly stiff crystals without moments, the gap's dE/d ln V was on average 1.0 eV from the measured one and its dE/dP 7 meV per GPa, though a soft crystal's error per GPa can be many times that."}, "notes": ["The slopes leave out spin–orbit coupling, which can change them.", "The remaining notes are on the crystal's structure and ground state.", "Without spin–orbit coupling, the gap in r²SCAN+rVV10 of a halide of Tl or Pb is typically about 10% too narrow.", "With spin–orbit coupling a gap in r²SCAN+rVV10 is usually too narrow, so it needn't be nearer the real one than the gap without."], "values": {"gap_slope_with_pressure_meV_per_GPa": -149, "gap_slope_with_log_volume_eV": 3.16, "least_direct_gap_slope_with_log_volume_eV": 2.96, "hydrostatic_bulk_modulus_GPa": 21.2}, "structure": {"cell": {"a": 8.081, "b": 13.973, "c": 8.071, "beta": 109.43}, "sites": [["K", "2a", 0, 0, 0], ["Tl", "2d", 0, 0.5, 0.5], ["Tl", "4g", 0, 0.3341, 0], ["Tl", "4h", 0, 0.1684, 0.5], ["Br", "4i", 0.2439, 0, 0.7492], ["Br", "8j", 0.2455, 0.1642, 0.2455]], "relaxed_in": "r²SCAN+rVV10", "starting_structure": "a calculated one from the Alexandria database"}, "ground_state": {"method": "r²SCAN+rVV10", "program": "dft", "energy_above_hull_meV_per_atom": 28, "band_gap_eV": 2.75, "band_gap_with_spin_orbit_eV": 2.49, "magnetic_order": "none"}, "notes_on_the_results": {"notes": ["With 2% less and more volume (steps of 0.02 in ln V), and the shape and atoms relaxed, the pressure changes by +0.45 and −0.40 GPa, which is a bulk modulus of 21.2 GPa. Each 1% of volume changes a by 0.32%, b by 0.35% and c by 0.34%, and the angles too.", "The r²SCAN+rVV10 gap changes by −65 meV when squeezed and by +62 meV when stretched, so dE/d ln V is 3.16 eV and dE/dP is −148.7 meV per GPa.", "The least direct gap changes by −61 meV when squeezed and by +57 meV when stretched, so its dE/d ln V is 2.96 eV and its dE/dP is −139.6 meV per GPa."]}, "run_times": {"this_property": ["r²SCAN+rVV10 relaxation in a fixed cell, 7 runs (12 atoms, 96 k-points): from 20 s (1 step) to 73 s (2 steps) on 16 vCPUs, summing to 5.0 min.", "r²SCAN+rVV10 single point with band energies, 3 runs (12 atoms, 3×3×3 k-mesh): from 11 s (bands at 30 k-points) to 14 s (bands at 48 k-points) on 16 vCPUs, summing to 38 s.", "Together these used 90 vCPU-minutes."]}}